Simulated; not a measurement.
{"film": "Ru", "face": "Ru(0001)", "precursor": "RuCp2", "co_reactants": ["O3", "H2"], "abbreviations": {"CpH": "cyclopentadiene, C5H6", "Cp": "cyclopentadienyl, C5H5"}, "about": "A calculated cycle of thermal atomic layer deposition (ALD), in growth on one face of the film itself, so it says nothing of nucleation on another material. Its values are calculated, and use a measurement only where they say so. The precursor and the process may never have been tried, and volatility wasn't calculated. * marks an adsorbed species, (g) a gas and (s) a solid. Formulas show which atoms are joined, and no multiple bonds.", "caveat": "In rev-vdW-DF2's tests of this slab with Cl, CO and an adatom, a finer k-mesh than the energies' moved an energy of adsorption by up to 0.01 eV (0.5%), a wider cell (where the site was the same) by 0.01 eV (0.6%), and more held layers by 0.07 eV (3.3%), where the percentages are of those energies' mean size.", "series": ["Thermal ALD on Ru(0001) with O3 and then H2, in which the metal's precursor changes", "Thermal ALD on Ru(0001) from RuCp2, in which the co-reactant changes", "Thermal ALD from RuCp2 and O3 and then H2, in which the film or its face changes"], "conditions": "RuCp2 at 10 Pa for 2 s, then O3 at 100 Pa for 10 s, then H2 at 100 Pa for 10 s, each followed by 5 s in vacuum.", "method": {"slab": "The slab was cut from the crystal at rev-vdW-DF2's lattice (a = 2.711, c = 4.276 Å), and is 6.4 Å thick, with its lowest 50% of atoms held.", "dft": "Plane-wave PAW DFT in our DFT code. Each adsorbed fragment and each step was calculated alone on a slab about 11 to 14 Å wide. Learned potentials proposed poses and paths, and rev-vdW-DF2 gave the structures and the adsorbates' harmonic vibrations. r²SCAN+rVV10, optB88-vdW and RPBE are single points on those. optB88-vdW is close kin to rev-vdW-DF2, so their agreement shows little. RPBE has no dispersion, and can leave a molecule unbound on those structures, which acts as a false barrier to its landing, so its kinetics means little for bulky precursors.", "network": "The steps were listed by rule: the loss of each ligand, the scissions of small fragments, chosen transfers of H and of ligands, and the ways to volatile products. A step outside that list may be faster. A metal complex or silane that any of our cycles doses is taken only in the pose in which it lands, even where a step makes it on the face. Some have a form that is lower by 0.2 to about 2 eV, so such a step can be far too slow. A larger ligand breaks down only by the one or two routes that a rough search with the learned potential PET-MAD found easiest, and takes H in one order. That choice matters: for one Ru precursor, adding other cycles' carbon fragments cut the growth 7 to 600 times, and the precursor's own deposition thousands of times.", "rates": "Harmonic transition-state theory, on the adsorbates' own modes less a saddle's lowest, with those under 50 cm⁻¹ raised to that, and ideal gases with their full entropy. There's no tunnelling, and equivalent paths count once. Diffusion and a molecule's landing in its adsorbed state are assumed to have no barrier. An atom joins or leaves a solid, with no barrier, as a bare adatom. On a flat face a lone one usually lies well above the solid, so the last ligand may leave more easily at a real step or island. A metal atom can also do so with one of the face's O, as at a kink, and in a further run with one halogen. Either can give etching, which may or may not be real. Where DFT's layers of a compound film's own elements, or of Al or Zn, gather into islands, atoms also pass straight between those and the solids, which can speed etching as well as growth, though a step's values are a lone adatom's. Other atoms first have to leave theirs.", "simulation": "Our own mean-field rate equations, with 15 sites a nm² and nothing fitted to measurements, ran from the clean face for up to 100 cycles. Residues can go on building up for thousands, so even a growth that isn't marked as still changing may later fall, or stop. By-products never return, one with a metal, Si or B but no C or H leaves no faster than its vapour pressure in that functional allows (where it isn't also a reactant, and the calculated solids and 100 Pa of O2 can make it up; RPBE's is often many powers of ten above the others', and can give false etching), and the face keeps its structure. In a cycle, residues stay on top and block the face, and a solid that their chemical potentials favour is only noted. The precursor was also run by itself, on the steps that all its cycles on this face share, and once more with its metal's carbides, nitrides, oxides and phosphides free to grow and one atomic layer of the film within reach. Any carbon of its own can also become graphite, with no barrier, in a third such run, and in no other. In those three its own O, and its N except on a nitride, are crowded as its other fragments are. No other solid has a surface of its own, so the model can miss the growth of an oxide that ends a real window. The cycles ended sooner only where they repeated exactly, or were very slow to integrate. Any others are marked as still changing if their deposit varied by over 5% plus 0.005 atoms a nm² in the last 30, unless they swing. A swing's mean can depend on the time steps. Bare foreign adatoms that are under 1e-20 a site name no solid, unless the face also holds islands of them, or bare carbon chains.", "crowding": "A fragment's binding weakens as in DFT's layers of it, or of one with the same two or more atoms other than H, and steeply beyond the densest, which a small cell can make too sharp for a large ligand. Any other, and NH3, is raised by the layer's spreading pressure times its van der Waals footprint, and if it's volatile by at most its binding. Any attraction in DFT's layers is left out, unless single atoms gather into islands. A gas with a calculated vapour pressure counts as volatile above 1e-4 Pa, a sharp switch that can itself start or stop the growth. Only this cycle's own layers lend their curves, so another cycle on this face may crowd the same fragment differently. A molecule that may lie on top of the layer takes almost no room, so one that evaporates slowly can pile up past a layer. A metal complex's saddle is raised as its reactants are, and any other by the mean of its two sides. There are no hydrogen bonds between unlike species, so NH3 and H2O are hindered too much. In 5678 of our rev-vdW-DF2 calculations of a fragment or a saddle in a layer of another, made after this rule was chosen, the mean rise was 0.52 eV, and 0.80 eV by this rule, whose mean error was 0.50 eV (77% of the rises' mean size). 40% of those layers were of O, CO, Cl or F, and 75% on pure metals. A full layer can jam, since a step's products need their whole size in it, which can give a false lack of growth. Growth can be very sensitive to those sizes: making one residue 7% smaller cut one cycle's a hundredfold, and giving fragments that differ only in H their own sizes, in place of one, moved some onsets by over 200 K, in several functionals alike. The model also assumes that H crowds only H, that bare metal atoms crowd only each other, that a co-reactant's own O, N, halogen, Si, B, Al or Zn species crowd only each other (but for O beside a halide or oxide precursor), and that all the rest crowd each other. In DFT's layers those groups do crowd each other. The assumption stands in for a real layer's defects and for reactions on top of it, so the groups' amounts can add up to more than a real face holds. One further run has a single group. Where a layer was calculated in two cells, and its lone fragment binds more strongly in the wider one than in the narrower, that gain is left out, as is any smaller repulsion."}, "checks_against_measurements": ["This model missed our pass mark against published processes (70% of each outcome right, and temperatures within 50 K, better than guessing their median and 75% in order). So did an earlier version, whose cases guided its changes. It ran at its own doses, on flat faces, and is fitted to no case, but wasn't built blind to any. Growth counted, self-limited or not, at any temperature that the paper tried, unless one foreign solid stayed favoured. The figures are rev-vdW-DF2's. Its new cases are too few for a pass. Of 6 processes that grew the metal, it grew it in 3, but all of those are just old cases with one more dose. In 6 that grew an oxide or a nitride, it grew no metal, but nothing else either. For 7 precursors, its temperatures of decomposition were a mean 219 K from the published ones (42% of the absolute temperature; +162 K with its sign), or 120 K (23%; +40 K) if their carbon can become graphite, against 85 K for guessing their median. Many of the published ones are only upper bounds, and one is disputed. On the old cases, which are no test of the changes, it grew the metal in 19 of the 24 that did (RPBE in 4, and rev-vdW-DF2 in 2 if every adsorbate crowds every other), and wrongly in 3 of the 11 that didn't. It was off by 78 K (16%; +58 K) in 18 lowest reported temperatures of growth, against 47 K for guessing, and by 267 K (50%; +255 K) in 8 of decomposition, or 126 K (24%; +37 K) with graphite, against 86 K. Temperatures outside 50 to 650 °C count as those ends, and without graphite 9 of the 15 precursors didn't decompose below 650 °C. Most of the processes that grew the metal burn the ligands of Ru, Rh or Ir, and none confirms the model's growth from a chloride, or of a silicide or an aluminide.", "Against the tabulated enthalpies of 26 whole reactions of 12 precursors (halides, carbonyls and RuO₄), for each molecule of precursor, the mean absolute error was 1.57 eV (47% of the mean size) in rev-vdW-DF2, 1.59 (47%) in r²SCAN+rVV10, 1.94 (57%) in optB88-vdW and 1.76 (52%) in RPBE. Every one was too far uphill in every method, so the methods' spread doesn't show this error. VASP repeated three of them in all but RPBE, and was a further 0.05 to 0.36 eV uphill (2% to 13% of the error). In rev-vdW-DF2, 93 differences between them of over 0.3 eV (5.1 on average) were 15% off, and 95% had the right sign. So rev-vdW-DF2 missed our pass mark (0.5 eV and 15%). For 3 that burn two precursors' ligands, the mean absolute error was 5.53 eV (8.9% of the mean size) in rev-vdW-DF2, 4.46 (7.1%) in r²SCAN+rVV10, 5.67 (9.1%) in optB88-vdW and 4.88 (7.8%) in RPBE. So rev-vdW-DF2 missed our pass mark (the same).", "Against 15 barriers of small molecules on Ru, Rh, Ir and NiAl, derived from measurements (three are those of functionals that match molecular beams, one of them RPBE), the mean absolute error was 0.41 eV (46% of the mean size) in rev-vdW-DF2, 0.50 (55%) in r²SCAN+rVV10, 0.35 (39%) in optB88-vdW and 0.16 (18%) in RPBE. On average rev-vdW-DF2 put the 7 from the gas 0.56 eV (77%) too low, the 5 splittings on the surface 0.29 eV (31%) too low and the 3 recombinations 0.28 eV (22%) too high. In rev-vdW-DF2, 29 differences between them of over 0.2 eV (0.87 on average) were 58% off, and 86% had the right sign. So rev-vdW-DF2 missed our pass mark (0.2 eV and 25%, with differences under 50% off and 85% right in sign). RPBE met it. Trends between faces are barely tested. No measured case had a halogen, a precursor or a large ligand, or was on Mo or a silicide.", "Against 9 binding energies of H, O and small molecules on Ru, Rh and Ir, derived from measurements, the mean absolute error was 0.33 eV (29% of the mean size) in rev-vdW-DF2, 0.49 (43%) in r²SCAN+rVV10, 0.33 (29%) in optB88-vdW and 0.29 (25%) in RPBE. In rev-vdW-DF2, all of them were too strong. RPBE's error is mostly that of NH₃ and two alkanes, which it binds too weakly or not at all. In rev-vdW-DF2, 7 differences between them of over 0.2 eV (0.61 on average) were 25% off, and 100% had the right sign. So rev-vdW-DF2 missed our pass mark (0.2 eV and 25%, with differences under 50% off and 85% right in sign). Trends between faces are barely tested. No measured case had a halogen, a precursor or a large ligand, or was on Mo or a compound."], "this_network": {"fragments": 81, "steps": {"with a saddle": 137, "with no saddle on their lowest proposed path": 3, "with an estimated top": 3, "dropped, since a fragment of theirs falls apart by itself": 1}, "layers": 12}, "how_steps_are_given": "Each functional's list is the reaction energy and the barrier (electronic, in eV), and log10 of the rate constant per second at 200, 300 and 400 °C. All are for the bare face, and count from reactants that lie apart, so crowding changes them. A rate is the constant times each reactant's coverage, and a landing's is for one site at its dose's pressure. The bonds and the prefactor are rev-vdW-DF2's, and the prefactor goes with the electronic barrier at 300 °C. The lists of fastest steps rank only scissions, chosen transfers and desorption, and not additions or most other reverse steps, which may be faster.", "cycle": {"simulation": "rev-vdW-DF2's at 325 °C", "outcome": "self-limited growth", "its last cycle's balance for each Ru atom, to two figures, without traces but with side reactions, which an endless supply of gas can make huge": "RuCp2(g) + 8e+06 O3(g) + 1.6 H2(g) → Ru(s) + 10 CO2(g) + 1.2e+07 O2(g) + 6.6 H2O(g)", "route": "One closed route along that cycle's net flows, for one unit of Ru. Others run beside it, so its net reaction needn't be the balance. On balance this route takes up no H2.", "net": {"reaction": "RuCp2(g) + 25 O3(g) → Ru(s) + 10 CO2(g) + 25 O2(g) + 5 H2O(g)", "electronic energy, and free energy at 200, 300 and 400 °C with each gas at 1 bar, in eV": {"rev-vdW-DF2": [-85.56, -94.81, -96.85, -98.84], "r²SCAN+rVV10": [-97.31, -106.57, -108.61, -110.59], "optB88-vdW": [-86.96, -96.21, -98.25, -100.24], "RPBE": [-88.81, -98.06, -100.1, -102.08]}, "agreement": "The functionals agree on the sign at 300 °C, where they differ by up to 11.76 eV, or 12% of its mean size.", "by_other_methods": {"about": "Enthalpy at 298 K, partly from measurement. The gases and the solid's free atoms are in each method, in Gaussians, with rev-vdW-DF2's vibrations. The atoms condense by their elements' measured enthalpies of sublimation (CRC Handbook, 2000), and a compound forms from its elements in rev-vdW-DF2. It has no spin–orbit coupling, whose lowering of a heavy atom would put deposition further downhill. No rate or simulation uses it. Against the tabulated enthalpies of 12 reductions of gaseous halides and oxides by H₂, the mean absolute error was 0.46 eV (20% of the mean size) in ωB97M-V, 0.55 (23%) in ωB97M(2) and 0.35 (15%) in CCSD(T). So ωB97M-V missed our pass mark (0.5 eV and 15%). On the 26 reactions by which the slabs' methods were checked, the mean absolute error was 0.72 eV (21% of the mean size) in ωB97M-V, 0.85 (25%) in ωB97M(2) and 0.32 (9.4%) in CCSD(T). On the 3 that burn ligands, the mean absolute error was 1.68 eV (2.7% of the mean size) in ωB97M-V, 1.68 (2.7%) in ωB97M(2) and 0.32 (2.1%) in CCSD(T) (on the 1 that gave a value). No scored case had Rh or Ir.", "enthalpy_at_25_°C_eV": {"CCSD(T)": -94.37, "ωB97M-V": -102.07, "ωB97M(2)": -100.66}}}, "doses": [{"dose": "RuCp2", "sum": "RuCp2(g) → Ru(s) + 2 CCHCCHC* + 3 H2(g)", "steps": [{"step": "RuCp2(g) → RuCp2*", "rev-vdW-DF2": [-1.12, 0.0, 3.7, 3.7, 3.6], "r²SCAN+rVV10": [-1.43, 0.0, 3.7, 3.7, 3.6], "optB88-vdW": [-1.06, 0.0, 3.7, 3.7, 3.6], "RPBE": [0.53, 0.53, -5.1, -3.9, -3.1]}, {"step": "RuCp2* → Ru(cyclo[CCHCHCHCH])(Cp)* + H*", "rev-vdW-DF2": [-2.46, 0.27, 11.1, 11.3, 11.5], "r²SCAN+rVV10": [-2.57, 0.28, 10.9, 11.2, 11.4], "optB88-vdW": [-2.38, 0.31, 10.6, 11.0, 11.3], "RPBE": [-1.73, 0.23, 11.5, 11.7, 11.9], "bonds_at_the_saddle": "C–H 1.50 Å", "log10_prefactor": 13.7}, {"step": "Ru(cyclo[CCHCHCHCH])(Cp)* → Ru(Cp)* + cyclo[CCHCHCHCH]*", "rev-vdW-DF2": [0.47, 0.79, 4.9, 6.3, 7.4], "r²SCAN+rVV10": [0.43, 0.83, 4.5, 6.0, 7.1], "optB88-vdW": [0.45, 0.77, 5.1, 6.5, 7.5], "RPBE": [0.3, 0.75, 5.3, 6.7, 7.7], "bonds_at_the_saddle": "Ru–C 2.85 Å", "log10_prefactor": 13.3}, {"step": "Ru(Cp)* → Ru(cyclo[CCHCHCHCH])* + H*", "rev-vdW-DF2": [-0.18, 0.96, 3.2, 4.7, 5.8], "r²SCAN+rVV10": [-0.27, 0.98, 3.0, 4.5, 5.6], "optB88-vdW": [0.02, 1.08, 1.9, 3.7, 4.9], "RPBE": [0.57, 1.27, -0.1, 2.0, 3.5], "bonds_at_the_saddle": "C–H 1.51 Å", "log10_prefactor": 13.1}, {"step": "Ru(cyclo[CCHCHCHCH])* → Ru* + cyclo[CCHCHCHCH]*", "rev-vdW-DF2": [0.45, 0.8, 4.8, 6.3, 7.4], "r²SCAN+rVV10": [0.51, 0.89, 3.9, 5.5, 6.7], "optB88-vdW": [0.44, 0.77, 5.2, 6.6, 7.6], "RPBE": [0.42, 0.79, 5.0, 6.5, 7.5], "bonds_at_the_saddle": "Ru–C 2.68 Å", "log10_prefactor": 13.4}, {"step": "cyclo[CCHCHCHCH]* → CHCHCHCHC*", "times": "2", "rev-vdW-DF2": [-0.91, 0.58, 7.0, 8.0, 8.8], "r²SCAN+rVV10": [-1.05, 0.6, 6.8, 7.9, 8.6], "optB88-vdW": [-0.84, 0.62, 6.6, 7.7, 8.5], "RPBE": [-0.83, 0.61, 6.7, 7.8, 8.5], "bonds_at_the_saddle": "C–C 1.95 Å", "log10_prefactor": 13.2}, {"step": "CHCHCHCHC* → CCHCHCHC* + H*", "times": "2", "rev-vdW-DF2": [-0.42, 0.15, 12.3, 12.5, 12.6], "r²SCAN+rVV10": [-0.45, 0.15, 12.4, 12.5, 12.7], "optB88-vdW": [-0.41, 0.17, 12.2, 12.4, 12.5], "RPBE": [-0.42, 0.15, 12.4, 12.5, 12.7], "bonds_at_the_saddle": "C–H 1.54 Å", "log10_prefactor": 13.9}, {"step": "CCHCHCHC* → CCHCCHC* + H*", "times": "2", "rev-vdW-DF2": [0.57, 1.16, 2.6, 4.5, 5.8], "r²SCAN+rVV10": [0.56, 1.18, 2.4, 4.2, 5.6], "optB88-vdW": [0.7, 1.29, 1.2, 3.3, 4.8], "RPBE": [0.69, 1.28, 1.4, 3.4, 4.9], "bonds_at_the_saddle": "C–H 1.55 Å", "log10_prefactor": 14.6}, {"step": "2 H* → H2*, with no saddle by assumption", "times": "3", "note": "Many starts of H2* fell apart as they relaxed on the learned potential PET-MAD, so the simulation lets it split and rejoin with no saddle, beside any path that has one. DFT didn't test that.", "reaction_energy_eV": {"rev-vdW-DF2": 0.71, "r²SCAN+rVV10": 0.77, "optB88-vdW": 0.67, "RPBE": 0.66}}, {"step": "H2* → H2(g)", "times": "3", "rev-vdW-DF2": [0.52, 0.52, 9.1, 9.9, 10.5], "r²SCAN+rVV10": [0.69, 0.69, 7.3, 8.5, 9.3], "optB88-vdW": [0.44, 0.44, 9.9, 10.6, 11.1], "RPBE": [0.28, 0.28, 11.6, 12.0, 12.3], "log10_prefactor": 14.5}, {"step": "Ru* → Ru(s)", "reaction_energy_eV": {"rev-vdW-DF2": -1.34, "r²SCAN+rVV10": -1.37, "optB88-vdW": -1.26, "RPBE": -1.24}}]}, {"dose": "O3", "sum": "2 CCHCCHC* + 25 O3(g) → 10 CO2(g) + 2 H2(g) + 25 O2(g) + 5 O*", "steps": [{"step": "CCHCCHC* → CCHC* + CHC*", "times": "2", "rev-vdW-DF2": [0.12, 1.18, 1.5, 3.7, 5.2], "r²SCAN+rVV10": [0.03, 1.19, 1.4, 3.6, 5.1], "optB88-vdW": [0.18, 1.19, 1.4, 3.5, 5.0], "RPBE": [0.13, 1.2, 1.3, 3.5, 5.0], "bonds_at_the_saddle": "C–C 2.12 Å", "log10_prefactor": 14.0}, {"step": "O3(g) → O2* + O*", "times": "25", "note": "No minimum was found for O3*, whose pieces stand for it.", "rev-vdW-DF2": [-5.37, 0.0, 5.1, 5.0, 5.0], "r²SCAN+rVV10": [-5.83, 0.0, 5.1, 5.0, 5.0], "optB88-vdW": [-5.46, 0.0, 5.1, 5.0, 5.0], "RPBE": [-4.38, 0.0, 5.1, 5.0, 5.0]}, {"step": "CCHC* → CHC* + C*", "times": "2", "rev-vdW-DF2": [-0.33, 0.91, 4.3, 5.9, 7.1], "r²SCAN+rVV10": [-0.47, 0.86, 4.7, 6.3, 7.4], "optB88-vdW": [-0.3, 0.95, 3.9, 5.6, 6.8], "RPBE": [-0.27, 0.96, 3.7, 5.5, 6.7], "bonds_at_the_saddle": "C–C 1.90 Å", "log10_prefactor": 13.9}, {"step": "CHC* + O* → CHCO*", "times": "4", "rev-vdW-DF2": [0.84, 2.14, -9.6, -5.6, -2.8], "r²SCAN+rVV10": [0.98, 2.37, -12.0, -7.6, -4.5], "optB88-vdW": [0.85, 2.1, -9.2, -5.3, -2.5], "RPBE": [0.65, 2.05, -8.7, -4.9, -2.2], "bonds_at_the_saddle": "C–O 1.81 Å", "log10_prefactor": 13.2}, {"step": "CHCO* → CO* + CH*", "times": "4", "rev-vdW-DF2": [-0.89, 0.36, 10.0, 10.6, 11.1], "r²SCAN+rVV10": [-0.95, 0.43, 9.3, 10.1, 10.6], "optB88-vdW": [-0.99, 0.34, 10.2, 10.8, 11.3], "RPBE": [-1.11, 0.26, 11.1, 11.5, 11.9], "bonds_at_the_saddle": "C–C 1.74 Å", "log10_prefactor": 13.8}, {"step": "O2* → O2(g)", "times": "25", "rev-vdW-DF2": [1.0, 1.0, 5.8, 7.5, 8.7], "r²SCAN+rVV10": [0.82, 0.82, 7.7, 9.1, 10.1], "optB88-vdW": [1.02, 1.02, 5.5, 7.3, 8.5], "RPBE": [0.36, 0.36, 12.6, 13.1, 13.1], "log10_prefactor": 16.3}, {"step": "CH* → C* + H*", "times": "4", "rev-vdW-DF2": [0.05, 0.84, 5.2, 6.6, 7.6], "r²SCAN+rVV10": [-0.04, 0.82, 5.4, 6.8, 7.8], "optB88-vdW": [0.11, 0.9, 4.6, 6.1, 7.2], "RPBE": [0.12, 0.9, 4.7, 6.2, 7.2], "bonds_at_the_saddle": "C–H 1.62 Å", "log10_prefactor": 14.1}, {"step": "C* + O* → CO*", "times": "6", "rev-vdW-DF2": [0.25, 2.28, -10.4, -6.1, -3.2], "r²SCAN+rVV10": [0.44, 2.51, -12.7, -8.1, -4.8], "optB88-vdW": [0.18, 2.3, -10.6, -6.3, -3.3], "RPBE": [-0.21, 2.21, -9.6, -5.5, -2.6], "bonds_at_the_saddle": "C–O 1.77 Å", "log10_prefactor": 13.9}, {"step": "CO* + O* → CO2*", "times": "10", "rev-vdW-DF2": [1.39, 1.67, -4.9, -1.8, 0.4], "r²SCAN+rVV10": [1.45, 1.85, -6.7, -3.3, -0.9], "optB88-vdW": [1.46, 1.68, -5.0, -1.9, 0.3], "RPBE": [1.5, 1.68, -4.9, -1.8, 0.3], "bonds_at_the_saddle": "O–C 1.69 Å", "log10_prefactor": 12.9}, {"step": "CO2* → CO2(g)", "times": "10", "rev-vdW-DF2": [0.5, 0.5, 10.9, 11.8, 12.4], "r²SCAN+rVV10": [0.74, 0.74, 8.3, 9.7, 10.6], "optB88-vdW": [0.45, 0.45, 11.4, 12.2, 12.8], "RPBE": [-0.37, 0.0, 13.0, 13.1, 13.1], "log10_prefactor": 16.2}, {"step": "2 H* → H2*, with no saddle by assumption", "times": "2", "values": "as above"}, {"step": "H2* → H2(g)", "times": "2", "values": "as above"}]}, {"dose": "H2", "sum": "5 H2(g) + 5 O* → 5 H2O(g)", "steps": [{"step": "H2(g) → H2*", "times": "5", "rev-vdW-DF2": [-0.52, 0.0, 5.8, 5.7, 5.7], "r²SCAN+rVV10": [-0.69, 0.0, 5.8, 5.7, 5.7], "optB88-vdW": [-0.44, 0.0, 5.8, 5.7, 5.7], "RPBE": [-0.28, 0.0, 5.8, 5.7, 5.7]}, {"step": "H2* → 2 H*, with no saddle by assumption", "times": "5", "note": "Many starts of H2* fell apart as they relaxed on the learned potential PET-MAD, so the simulation lets it split and rejoin with no saddle, beside any path that has one. DFT didn't test that.", "reaction_energy_eV": {"rev-vdW-DF2": -0.71, "r²SCAN+rVV10": -0.77, "optB88-vdW": -0.67, "RPBE": -0.66}}, {"step": "H* + O* → OH*", "times": "10", "rev-vdW-DF2": [0.73, 1.64, -3.7, -0.7, 1.5], "r²SCAN+rVV10": [0.81, 1.77, -5.1, -1.8, 0.5], "optB88-vdW": [0.7, 1.64, -3.7, -0.7, 1.5], "RPBE": [0.67, 1.62, -3.5, -0.5, 1.6], "bonds_at_the_saddle": "O–H 1.33 Å", "log10_prefactor": 13.8}, {"step": "2 OH* → H2O* + O*", "times": "5", "rev-vdW-DF2": [-0.2, 0.33, 9.9, 10.3, 10.6], "r²SCAN+rVV10": [-0.18, 0.43, 8.9, 9.5, 10.0], "optB88-vdW": [-0.21, 0.33, 9.9, 10.4, 10.7], "RPBE": [-0.39, 0.18, 11.5, 11.7, 11.8], "bonds_at_the_saddle": "O–H 1.30 Å, H–O 1.16 Å", "log10_prefactor": 13.3}, {"step": "H2O* → H2O(g)", "times": "5", "rev-vdW-DF2": [0.61, 0.61, 9.0, 9.9, 10.6], "r²SCAN+rVV10": [0.74, 0.74, 7.6, 8.8, 9.6], "optB88-vdW": [0.61, 0.61, 9.0, 10.0, 10.6], "RPBE": [0.17, 0.17, 13.0, 13.1, 13.1], "log10_prefactor": 15.3}]}]}, "competing_reactions": {"fastest_steps_of_each_reactant_and_ligand": {"RuCp2*": [{"step": "RuCp2* → Ru(cyclo[CCHCHCHCH])(Cp)* + H*", "values": "as above"}, {"step": "RuCp2* → RuCp2(g)", "rev-vdW-DF2": [1.12, 1.12, 4.2, 6.2, 7.6], "r²SCAN+rVV10": [1.43, 1.43, 0.9, 3.4, 5.2], "optB88-vdW": [1.06, 1.06, 4.8, 6.7, 8.0], "RPBE": [-0.53, 0.0, 13.0, 13.1, 13.1], "log10_prefactor": 16.0}, {"step": "RuCp2* + O* → Ru(cyclo[CCHCHCHCH])(Cp)* + OH*", "rev-vdW-DF2": [-1.73, 0.83, 4.5, 5.9, 6.9], "r²SCAN+rVV10": [-1.76, 0.93, 3.4, 5.0, 6.1], "optB88-vdW": [-1.68, 0.83, 4.5, 5.9, 6.9], "RPBE": [-1.06, 0.81, 4.8, 6.1, 7.1], "bonds_at_the_saddle": "C–H 1.68 Å, H–O 1.97 Å", "log10_prefactor": 13.2}], "H2*": [{"step": "H2* → 2 H*", "rev-vdW-DF2": [-0.71, 0.04, 13.0, 13.1, 13.1], "r²SCAN+rVV10": [-0.77, 0.02, 13.0, 13.1, 13.1], "optB88-vdW": [-0.67, 0.05, 13.0, 13.1, 13.1], "RPBE": [-0.66, 0.04, 13.0, 13.1, 13.1], "bonds_at_the_saddle": "H–H 1.18 Å", "log10_prefactor": 13.4}, {"step": "H2* → H2(g)", "values": "as above"}], "(Cp)*": [{"step": "(Cp)* → cyclo[CCHCHCHCH]* + H*", "rev-vdW-DF2": [0.32, 0.89, 5.0, 6.4, 7.5], "r²SCAN+rVV10": [0.28, 0.9, 4.9, 6.4, 7.4], "optB88-vdW": [0.4, 0.95, 4.3, 5.9, 7.0], "RPBE": [0.4, 0.95, 4.3, 5.9, 7.0], "bonds_at_the_saddle": "C–H 1.68 Å", "log10_prefactor": 14.2}, {"step": "(Cp)* → CHCHCHCHCH*", "rev-vdW-DF2": [-0.11, 0.89, 3.7, 5.2, 6.3], "r²SCAN+rVV10": [-0.25, 0.92, 3.3, 4.9, 6.1], "optB88-vdW": [0.02, 0.95, 3.0, 4.7, 5.9], "RPBE": [0.03, 0.96, 3.0, 4.6, 5.8], "bonds_at_the_saddle": "C–C 1.97 Å", "log10_prefactor": 13.0}, {"step": "(Cp)* + O* → cyclo[CCHCHCHCH]* + OH*", "rev-vdW-DF2": [1.05, 1.76, -4.4, -1.4, 0.8], "r²SCAN+rVV10": [1.09, 1.85, -5.4, -2.2, 0.1], "optB88-vdW": [1.09, 1.83, -5.1, -2.0, 0.3], "RPBE": [1.06, 1.82, -5.1, -1.9, 0.3], "bonds_at_the_saddle": "C–H 1.55 Å, H–O 1.18 Å", "log10_prefactor": 14.1}]}, "the_precursor_alone": {"about": "One dose and purge of the precursor on the clean face at 400 °C, in rev-vdW-DF2's simulation.", "gases_given_off_less_taken_up_per_nm2": {"H2(g)": 3.9, "RuCp2(g)": -2.0}, "left_on_each_nm2": {"CCHCHCHC*": 3.9}, "one_of_its_routes": "RuCp2(g) → Ru(s) + 2 CCHCHCHC* + 2 H2(g)", "steps": [{"step": "RuCp2(g) → RuCp2*", "values": "as above"}, {"step": "RuCp2* → Ru(cyclo[CCHCHCHCH])(Cp)* + H*", "values": "as above"}, {"step": "Ru(cyclo[CCHCHCHCH])(Cp)* → Ru(Cp)* + cyclo[CCHCHCHCH]*", "values": "as above"}, {"step": "Ru(Cp)* → Ru(cyclo[CCHCHCHCH])* + H*", "values": "as above"}, {"step": "Ru(cyclo[CCHCHCHCH])* → Ru* + cyclo[CCHCHCHCH]*", "values": "as above"}, {"step": "cyclo[CCHCHCHCH]* → CHCHCHCHC*", "times": "2", "values": "as above"}, {"step": "CHCHCHCHC* → CCHCHCHC* + H*", "times": "2", "values": "as above"}, {"step": "2 H* → H2*, with no saddle by assumption", "times": "2", "values": "as above"}, {"step": "H2* → H2(g)", "times": "2", "values": "as above"}, {"step": "Ru* → Ru(s)", "values": "as above"}]}, "by_thermodynamics": {"about": "Each reactant's most favourable overall reaction by itself or with the film, whatever its rate, among the calculated solids and this network's gases, by rev-vdW-DF2's free energy at 300 °C.", "RuCp2": {"reaction": "RuCp2(g) → Ru(s) + 15/2 C(s) + 5/2 CH4(g)", "electronic energy, and free energy at 200, 300 and 400 °C with each gas at 1 bar, in eV": {"rev-vdW-DF2": [-4.56, -5.42, -5.58, -5.74], "r²SCAN+rVV10": [-4.64, -5.5, -5.66, -5.82], "optB88-vdW": [-4.73, -5.59, -5.76, -5.91], "RPBE": [-3.37, -4.23, -4.39, -4.54]}, "agreement": "The functionals agree on the sign at 300 °C, where they differ by up to 1.37 eV, or 26% of its mean size."}, "O3": {"reaction": "3/2 Ru(s) + O3(g) → 3/2 RuO2(s)", "electronic energy, and free energy at 200, 300 and 400 °C with each gas at 1 bar, in eV": {"rev-vdW-DF2": [-6.59, -5.51, -5.3, -5.09], "r²SCAN+rVV10": [-7.4, -6.32, -6.11, -5.9], "optB88-vdW": [-7.05, -5.96, -5.75, -5.54], "RPBE": [-5.23, -4.15, -3.94, -3.73]}, "agreement": "The functionals agree on the sign at 300 °C, where they differ by up to 2.17 eV, or 41% of its mean size."}, "H2": "none"}, "decomposition_in_the_gas": {"method": "Single points in Gaussian bases in our DFT code, on PBE0-D3(BJ) structures, for the single steps that a search with the learned potential OrbMol-v2 found likeliest. Saddles have transition-state theory's rates, and bonds that break without one a ceiling, from rejoining at every collision. The rates are for 10 Pa of the vapour in 100 Pa of N2, and are forward ones alone, so less is lost where the products rejoin. Surfaces, chains and routes of several steps aren't counted, and can be far faster. Against 5 measured rates of silanes' and aluminium alkyls' eliminations at high pressure, the rates were off by a mean factor of 18.1 in ωB97M-V, 19.8 in PBE0-D3(BJ) and 86.0 in r²SCAN-D4. As free-energy barriers, in ωB97M-V, 8 differences between them of over 0.2 eV (0.68 on average) were 29% off, and 100% had the right sign. So ωB97M-V missed our pass mark (tenfold, with differences under 50% off and 85% right in sign). No transition metal's rate was checked, nor the slowing at low pressure. These rates aren't in the simulation.", "RuCp2": {"fastest_at_400_°C": "RuCp2 → Ru(cyclo[CCHCHCHCH])Cp + H", "log10 of a ceiling on the calculated channels' forward rate per second at 200, 300 and 400 °C": {"ωB97M-V": [-35.8, -26.4, -19.7], "PBE0-D3(BJ)": [-33.4, -24.4, -18.0], "r²SCAN-D4": [-32.1, -23.3, -17.1], "ωB97M(2)": [-35.1, -25.8, -19.2], "CCSD(T)": [-34.8, -25.5, -19.0]}}, "O3": {"fastest_at_400_°C": "O3 → O2 + O", "log10 of a ceiling on the calculated channels' forward rate per second at 200, 300 and 400 °C": {"ωB97M-V": [0.5, 1.8, 2.7], "PBE0-D3(BJ)": [0.5, 1.8, 2.7], "r²SCAN-D4": [-1.4, 0.2, 1.4], "ωB97M(2)": [0.3, 1.6, 2.5], "CCSD(T)": [-1.6, 0.1, 1.3]}}, "H2": {"fastest_at_400_°C": "H2 → 2 H", "log10 of a ceiling on the calculated channels' forward rate per second at 200, 300 and 400 °C": {"ωB97M-V": [-39.8, -31.6, -25.8], "PBE0-D3(BJ)": [-38.0, -30.1, -24.5], "r²SCAN-D4": [-39.4, -31.3, -25.6], "ωB97M(2)": [-39.8, -31.6, -25.8], "CCSD(T)": [-40.2, -31.9, -26.1]}}}}, "simulated_growth": {"about": "Simulated every 25 °C. Growth is the metal's atoms a nm² in the last cycle, and counts from 0.15. It's unlimited, as in chemical vapour deposition, if it's over 30 or if a dose of the precursor by itself still deposits over a quarter as much after 200 to 1,900 s of it, on the shared steps, which lack any traps or routes that this cycle's add. That deposit may then still be changing, by tenfold or more. What one reactant deposits otherwise is named at about that share, and etching is a net loss of the metal. Such rates assume an endless supply of gas. Self-limited growth needn't be saturated, since the cycle may clear the residues that stop a reactant by itself. A window is where growth is self-limited, the metal's share of the deposit is within 9 at.% of the film's, the precursor doesn't go on depositing with its residues, and no foreign solid is named. One is named only if it's favoured at the end of every dose (in unlimited growth, of the precursor's), among the elements and the incomplete set of compounds, nearly all binary, that were calculated. The face also has to hold over one atom a nm² of each of its foreign elements, even if only in whole ligands, so a solid may be favoured within a window too. Of several, the one that gains most for each of its atoms is named, though another may be more stable. All four functionals put every checked deposition from a halide, a carbonyl or RuO4 too far uphill, by about half of its enthalpy's mean size, so a lack of growth, or etching, may be false even where they agree.", "doubt": "The precursor's carbon has no sink in the model's main runs, so any that stays shuts the face, and limits the growth by assumption. A lack of deposition by the precursor alone, or a window's upper end, is therefore no sign that it's stable. In the other limit, if its carbon can also become graphite with no barrier, which may be too easy, the precursor alone first goes on depositing at 375 °C in rev-vdW-DF2. Only bare C atoms and chains become graphite, so any other fragments can jam the face, and delay that by over 100 K. Up to 400 °C the film is etched as RuO4 in only some functionals (350 to 400 °C in RPBE), so that may be their error. Whether rev-vdW-DF2 has a window rests on which adsorbates are assumed to crowd each other.", "rev-vdW-DF2": {"°C": [100, 150, 200, 250, 300, 350, 400], "Ru in a cycle": [0, 0, 0, 2.0, 2.0, 1.9, 1.8], "Ru from the precursor alone, with no sink for its carbon": [0, 0, 0, 0, 0, 0, 0], "Ru from the precursor alone, if its residues can form solids, and its carbon graphite, with no barrier": [0, 0, 0, 0, 0, 0, 2.0], "C left in broken ligands by its first dose": [9.9, 20, 20, 20, 20, 20, 20], "at_200_°C_where_the_cycles_give_no_growth": {"left_on_each_nm2": {"O*": 5.6, "CCHCHC*": 3.4, "CCHC*": 0.67, "CHCCHC*": 0.39}, "most_limiting_step": "None was confirmed. Making CCHC* → CHC* + C* ten times faster both ways raises the growth a few cycles later from 0.00046 to 0.0058, the most of 30 tried that pile up no residue, but that gain fades. Over the last 20 of 200 more cycles the mean growth is 0.00042 with that haste, and 0.00034 without. No other step was followed so long."}}, "r²SCAN+rVV10": {"°C": [100, 150, 200, 250, 300, 350, 400], "Ru in a cycle": [0, 0, 0, 2.0, 2.0, 2.0, 2.0], "Ru from the precursor alone, with no sink for its carbon": [0.0052, 0, 0, 0, 0, 0, 0], "Ru from the precursor alone, if its residues can form solids, and its carbon graphite, with no barrier": [0.0052, 0, 0, 0, 0, 0, 0.84], "C left in broken ligands by its first dose": [9.8, 19, 20, 20, 20, 20, 20], "at_225_°C_where_the_cycles_give_no_growth": {"left_on_each_nm2": {"O*": 5.5, "CCHCHC*": 3.3, "CCHCHCHC*": 0.5, "H*": 0.43}, "most_limiting_step": "CCHCCHC* → CCHC* + CHC*, in the dose and purge of O3. Its barrier on the bare face is 1.19 eV. Made ten times faster both ways, it raises the growth a few cycles later from 0.00083 to 2, the most of 33 tried that pile up no residue. Over the last 20 of 200 more cycles the mean growth is 2 with that haste, and 0.00062 without."}}, "optB88-vdW": {"°C": [100, 150, 200, 250, 300, 350, 400], "Ru in a cycle": [0, 0, 0, 2.0, 2.0, 1.9, 1.8], "Ru from the precursor alone, with no sink for its carbon": [0.016, 0, 0, 0, 0, 0, 0], "Ru from the precursor alone, if its residues can form solids, and its carbon graphite, with no barrier": [0.016, 0, 0, 0, 0, 0.18, 2.0], "earlier_cycles_that_did_grow_where_the_last_doesn't,_if_ten_or_more": {"225 °C": 10}, "C left in broken ligands by its first dose": [9.4, 15, 20, 20, 20, 20, 20], "at_225_°C_where_the_cycles_give_no_growth": {"left_on_each_nm2": {"O*": 4.3, "CCHCHC*": 4.0, "CCHC*": 0.3, "CHCCHC*": 0.099}}}, "RPBE": {"outcomes": {"50 to 150 °C": "no growth of Ru, with solid RuO2 favoured", "175 to 325 °C": "no growth of Ru", "350 to 650 °C": "etching"}, "°C": [100, 150, 200, 250, 300, 350, 400], "Ru in a cycle": [0, 0, 0, 0, 0, -0.17, -1.1], "Ru from the precursor alone, with no sink for its carbon": [0, 0, 0, 0, 0, 0, 0], "Ru from the precursor alone, if its residues can form solids, and its carbon graphite, with no barrier": [0, 0, 0, 0, 0, 0, 0], "C left in broken ligands by its first dose": [0, 0, 0, 0, 0, 0, 0.011], "at_325_°C_where_the_cycles_give_no_growth": {"left_on_each_nm2": {"O*": 3.6}}}, "rev-vdW-DF2, if every adsorbate crowds every other": {"50 to 175 °C": "no growth of Ru, with solid RuO2 favoured", "200 to 400 °C": "no growth of Ru, with solid C favoured", "425 to 550 °C": "self-limited growth, with solid C favoured", "575 to 650 °C": "self-limited growth"}}, "one_simulated_cycle": {"about": "Cycle 3 of rev-vdW-DF2's simulation at 325 °C, on each nm². Only the largest amounts are given.", "doses": [{"dose": "RuCp2", "gases_given_off_less_taken_up": {"H2(g)": 5.3, "RuCp2(g)": -1.9}, "left_after_its_purge": {"O*": 3.4, "CCHCCHC*": 2.5, "CCHCHCHC*": 1.0, "CCHC*": 0.21, "CHCCHC*": 0.17, "CCHCHC*": 0.12}}, {"dose": "O3", "gases_given_off_less_taken_up": {"O2(g)": 23000000, "O3(g)": -16000000, "CO2(g)": 19, "H2(g)": 4.0, "H2O(g)": 0.44}, "left_after_its_purge": {"O*": 16}}, {"dose": "H2", "gases_given_off_less_taken_up": {"H2(g)": -12, "H2O(g)": 12}, "left_after_its_purge": {"O*": 3.4}}]}, "simulated_window_up_to_400_°C": {"rev-vdW-DF2": "225 to 400 °C", "r²SCAN+rVV10": "250 to 400 °C", "optB88-vdW": "250 to 400 °C", "RPBE": "none", "agreement": "The functionals disagree on whether there is one.", "rev-vdW-DF2, if every adsorbate crowds every other": "none", "what the precursor's own deposition leaves of each window if its carbon can also become graphite with no barrier": {"rev-vdW-DF2": "225 to 350 °C", "r²SCAN+rVV10": "250 to 375 °C", "optB88-vdW": "250 to 350 °C"}, "caveat": "Within rev-vdW-DF2's window, a long dose of the precursor by itself favours solid C. It might go on decomposing on that solid, which the model can't show, so a real window may end far lower.", "solids_within_a_cycle": "At 325 °C rev-vdW-DF2 favours solid C after RuCp2, by 0.77 eV an atom; and RuO2 after O3, by 0.78 eV an atom. The model keeps such atoms on top, for another dose to remove, so a real film may be less pure, or that solid."}}